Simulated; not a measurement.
{"formula": "ZrVRu", "space_group": "Imma", "property": "electric field gradients and quadrupole couplings", "method": {"name": "r²SCAN", "program": "dft", "known_error": "In our tests on 74 crystals, 83 quadrupole couplings of various elements lay typically 10% from the measured ones, and within 25% four times in five, though small ones can be far off."}, "notes": ["The gradients are for atoms at rest. Vzz is the tensor's principal value of largest size. A coupling is the size of eQVzz/h, for the isotope's tabulated quadrupole moment Q (Stone, IAEA, INDC(NDS)-0833, 2021)."], "caution": "Some of these results are doubtful; see the notes after them.", "values": {"sites": {"Zr": {"Vzz_1e21_V_per_m2": 3.25, "asymmetry": 0.36, "isotope": "91Zr", "quadrupole_coupling_size_MHz": 13.8, "highest_NQR_line_MHz": 4.06}, "V": {"Vzz_1e21_V_per_m2": 1.69, "asymmetry": 0.42, "Vzz_axis": "at 65° to its shortest bond (to Ru)", "isotope": "51V", "quadrupole_coupling_size_MHz": 2.13, "highest_NQR_line_MHz": 0.448}, "Ru": {"Vzz_1e21_V_per_m2": -9.14, "asymmetry": 0.02, "isotope": "101Ru", "quadrupole_coupling_size_MHz": 102, "highest_NQR_line_MHz": 30.5}}}, "structure": {"cell": {"a": 5.123, "b": 5.481, "c": 6.972}, "sites": [["Zr", "4e", 0, 0.25, 0.6287], ["V", "4c", 0.25, 0.25, 0.25], ["Ru", "4a", 0, 0, 0]], "relaxed_in": "r²SCAN", "starting_structure": "a calculated one from the Alexandria database"}, "ground_state": {"method": "r²SCAN", "program": "dft", "energy_above_hull_meV_per_atom": 55, "magnetic_order": "none"}, "notes_on_the_results": {"notes": ["By Löwdin's projections, V's d orbitals hold 3.92 electrons, and dxy + dx²−y² − (dxz + dyz)/2 − dz² is −0.03, with z along the axis of Vzz. These counts move charge from anions to cations, so they compare only between sites with like neighbours, and to about 0.03 electron. A positive imbalance makes Vzz more positive, but uneven p orbitals, which aren't counted, often outweigh it.", "At Zr and Ru, a coarser mesh of k-points may change the gradient by up to a quarter, or by 0.04 × 10²¹ V/m² where it is small."]}, "run_times": {"this_property": ["r²SCAN single point with electric field gradients (6 atoms, 16×16×16 k-mesh): 15 s on 16 vCPUs (AMD EPYC).", "r²SCAN single point with electric field gradients (6 atoms, 1,944 k-points): 27 s on 4 vCPUs (AMD EPYC).", "r²SCAN single point (6 atoms, 10×10×10 k-mesh): 24 s on 4 vCPUs (Intel Xeon).", "Together these used 7.4 vCPU-minutes."]}}